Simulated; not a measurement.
{"formula": "Ni3PdPt3", "space_group": "R-3", "property": "Bader charges", "method": {"name": "r²SCAN, with Bader's analysis of the density", "program": "our DFT code", "known_error": "In our tests on over 100 crystals, our DFT code's and VASP's mean charges of an element differed by 0.01 e in the median, and by about 0.3 e at most, in perchlorates, where our DFT code's match a calculation with all the electrons."}, "notes": ["A Bader charge is not an oxidation state: in a salt it's usually smaller, and in an alloy it also counts how the atoms share the space.", "Our own script averages the atoms' charges, and gives any maximum of the density on a bond between two like atoms of a non-metal or metalloid to those atoms.", "Electrons between the atoms, as in an electride, count as an atom's unless the density has a maximum there.", "The values leave out spin–orbit coupling.", "The remaining notes are on the crystal's structure and ground state.", "r²SCAN can give a metal moments that are too large, or that the real one lacks, and can choose the wrong order."], "values": {"mean_charges_e": {"Ni": 0.35, "Pd": -0.07, "Pt": -0.33}, "mean_basin_volumes_Å3": {"Ni": 10.4, "Pd": 14.2, "Pt": 16.2}}, "structure": {"cell": {"a": 7.084, "c": 13.008}, "sites": [["Ni", "18f", 0.0427, 0.2301, 0.4199], ["Pd", "6c", 0, 0, 0.2568], ["Pt", "18f", 0.035, 0.2449, 0.9167]], "relaxed_in": "r²SCAN", "starting_structure": "a calculated one from the Alexandria database"}, "ground_state": {"method": "r²SCAN", "program": "our DFT code", "energy_above_hull_meV_per_atom": 54, "magnetic_order": "ferromagnetic"}, "run_times": {"this_property": ["Our DFT code, r²SCAN single point with Bader charges (14 atoms, 484 k-points, spin-polarised): 1.9 min on 16 vCPUs (Intel Xeon)."]}}